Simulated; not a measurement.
{"fragment": "Rh(CH2CHCH2)(CO)2", "formula": "RhC5H5O2", "covered_by": "NH*, 8 in the cell, or 7.5 a nm²", "face": "Rh(211)", "about": "Part of a network of reactions for the thermal atomic layer deposition of Rh on itself. The slab was cut from the crystal at rev-vdW-DF2's lattice (a = 3.811 Å), and is 8.4 Å thick, with its lowest 50% of atoms held. It has (111) terraces three atoms wide, between (100) steps. In rev-vdW-DF2's tests of this slab with Cl, CO and an adatom, a finer k-mesh than the energies' moved an energy of adsorption by up to 0.02 eV (1.3%), a wider cell (where the site was the same) by 0.006 eV (0.4%), and more held layers by 0.03 eV (1.7%), where the percentages are of those energies' mean size. The clean slab has no moment in rev-vdW-DF2, but r²SCAN+rVV10 has a magnetic state that is 2 meV an atom lower, which isn't used.", "method": "Plane-wave PAW DFT in our DFT code. rev-vdW-DF2 made the structures and vibrations, from starts that learned potentials proposed, and r²SCAN+rVV10, optB88-vdW and RPBE are single points on those structures. optB88-vdW is close kin to rev-vdW-DF2, so their agreement shows little. RPBE has no dispersion, so it binds large fragments too weakly, to the slab and to each other. A star marks what is adsorbed. Energies are electronic, with no zero-point energy unless they say so. PET-MAD ran with D3 dispersion. The slab is Rh72, with its lowest 36 atoms held, in a cell of 1.07 nm² by 27.5 Å, with a dipole correction. Its k-mesh is 2×2 shifted for structures and 3×3 for energies, which are extrapolated from a Gaussian smearing of 0.2 eV. Each energy had a search for lower electronic states. rev-vdW-DF2's also tested for a magnet, and the other methods have spin only where it found one. In a bond or a structure the slab's atoms are marked (s) and the layer's (l), and z is from the slab's highest atom under the layer alone. Atoms count as bonded within 1.22 times the sum of their covalent radii plus 0.1 Å, and hollows of different stacking aren't told apart. Wavenumbers are with the slab held still, so by the reduced mass the stretch of a bond to one of its atoms is too low, by up to about half where that atom is much the lighter. The layer is held still too, so the stretch of a heavy atom's bond to one of its light atoms can be several times too low. The layer's copies are spectators, and whatever the equation names is added to them. Every structure has that same count, which stay whole on the slab but are arranged anew, and its energy is taken against the layer alone, as its own search arranged it, which needn't be the lowest way. What is added can squeeze the spectators into the rest of a small cell, which can cost more than on a wide face at this coverage. Only a metal atom that is added, bare or in a complex, may bond to spectators, and not if one of its ligands is their like. Any other bond to one counts as another species, and so as another step. Whether such a layer would form, or last at a process's temperature, isn't tested here.", "the_layer_alone_in_rev-vdW-DF2": {"copies_by_their_bonds": {"N to 3 Rh": 4, "N to 4 Rh": 4}}, "known_errors": ["Against 9 binding energies of H, O and small molecules on Ru, Rh and Ir, derived from measurements, the mean absolute error was 0.33 eV (29% of the mean size) in rev-vdW-DF2, 0.49 (43%) in r²SCAN+rVV10, 0.33 (29%) in optB88-vdW and 0.29 (25%) in RPBE. In rev-vdW-DF2, all of them were too strong. RPBE's error is mostly that of NH₃ and two alkanes, which it binds too weakly or not at all. In rev-vdW-DF2, 7 differences between them of over 0.2 eV (0.61 on average) were 25% off, and 100% had the right sign. So rev-vdW-DF2 missed our pass mark (0.2 eV and 25%, with differences under 50% off and 85% right in sign). Trends between faces are barely tested. No measured case had a halogen, a precursor or a large ligand, or was on Mo or a compound.", "In all 26 whole reactions that were checked against tabulated enthalpies (of metal halides, carbonyls and RuO₄), all four methods put the way from the gaseous precursor to the film too far uphill, by a mean 1.6 to 1.9 eV a molecule (47% to 57% of the mean size). Their spread doesn't show this error, and how it's shared among the steps is unknown.", "That check is of clean faces. Among spectators only two values were checked, water's binding among O on Ru and CO's barrier to burning among O on Rh (with 0.44 of a layer, against the measured 0.5), and the mean absolute error was 0.18 eV (20% of the mean size) in rev-vdW-DF2, 0.33 (37%) in r²SCAN+rVV10, 0.18 (21%) in optB88-vdW and 0.27 (30%) in RPBE. These are too few for a pass.", "A lower arrangement may exist. A fragment that is no step's reactant has seldom had such a start.", "Of 161 random states and tops on covered faces, a search twice as long from another seed found one lower by over 0.1 eV for 29 (18%), by 1.12 eV at most, and only a higher one for 25. It found one for 1 of the 2 that had none.", "In 14 random cases with no spin in the narrower cells, VASP's r²SCAN+rVV10 gave the saddles' heights over their two ends within 0.008 eV of this program's on average (1.0% of their mean size), and 0.04 eV at worst."], "search": "The learned potential PET-MAD relaxed 56 starts, and then 48 changes to the lowest. The starts brought the free molecule down onto the layer or into a hole in it, or took its poses from the clean face, so a lower form may lie behind a barrier. Some were set aside, as two spectators came within bonding distance (5 starts). Another learned potential relaxed the lowest again. DFT relaxed 6 of the proposed structures.", "reaction": "Rh(CH2CHCH2)(CO)2(g) → Rh(CH2CHCH2)(CO)2*", "its_energy_eV": {"covered": {"rev-vdW-DF2": -2.2, "r²SCAN+rVV10": -2.71, "optB88-vdW": -2.15, "RPBE": -0.01, "range": "2.70 eV, 153% of their mean size (0.56 eV without RPBE)", "signs": "too near zero to tell"}, "clean": {"rev-vdW-DF2": -4.3, "r²SCAN+rVV10": -4.9, "optB88-vdW": -4.17, "RPBE": -2.3}}, "rise_from_the_clean_face_eV": {"rev-vdW-DF2": 2.09, "r²SCAN+rVV10": 2.19, "optB88-vdW": 2.02, "RPBE": 2.29, "range": "0.27 eV, 13% of their mean size (0.17 eV without RPBE)", "signs": "agree"}, "entrance": "PET-MAD pressed the molecule through the layer onto the slab and lifted it off in several ways, and DFT relaxed only the highest point of the lowest one or two, with the height of its centre held and springs that keep its bonds from stretching far, which can raise it. A point whose layer then moved by over 0.8 Å is passed over, so the easiest way in may be lower. It lay 3.2 Å from the slab, and at -0.32 eV against the free molecule in rev-vdW-DF2. So no clear barrier over the gas was seen, but the potential may hide one further in.", "in_rev-vdW-DF2": {"bonded": "Rh to 5 Rh; C to 1 Rh (×4)", "bonded_on_the_clean_face": "Rh to 5 Rh; C to 2 Rh; H to 1 Rh; C to 1 Rh (×3)", "bonds_to_the_slab_Å": {"Rh1–Rh(s)": [2.59, 2.61, 2.66, 2.72, 2.79], "C2–Rh(s)": [2.1], "C5–Rh(s)": [2.25], "C10–Rh(s)": [2.12], "C12–Rh(s)": [2.02]}, "own_bonds_Å": {"C2–C5": 1.47, "Rh1–C7": 2.13, "C5–C7": 1.47, "Rh1–C10": 1.92, "C10–O11": 1.18, "Rh1–C12": 1.95, "C12–O13": 1.19}, "bader_charge_e": -0.52, "bader_charges_e": {"Rh1": 0.32, "C2": -0.09, "C5": -0.07, "C7": -0.09, "C10": 0.82, "O11": -1.13, "C12": 0.81, "O13": -1.13}, "work_function_eV": {"the_layer_alone": 3.67, "with_it": 4.21}, "wavenumbers_cm-1": "81 91 95 107 119 136 161 187 216 227 305 370 390 417 437 455 476 496 534 558 694 726 876 916 961 990 1019 1123 1170 1315 1398 1412 1727 1774 2927 2962 2969 2998 3038", "to_the_nearest_spectators_Å": ["O11–H(l) 2.10", "O13–H(l) 2.24", "C2–N(l) 2.89"], "structure_Å": "Rh1 0.00 0.00 0.72; C2 1.92 -3.07 1.73; H3 2.74 -2.36 1.56; H4 2.21 -3.86 2.45; C5 0.63 -2.43 2.04; H6 -0.09 -3.08 2.55; C7 0.62 -1.03 2.48; H8 1.62 -0.62 2.71; H9 -0.10 -0.79 3.27; C10 0.93 1.56 1.35; O11 1.22 2.13 2.35; C12 -1.70 0.57 1.48; O13 -2.14 1.33 2.29; Rh(s) -1.18 0.90 -1.64; Rh(s) 0.90 -0.79 -1.65; Rh(s) 1.21 1.78 -0.73; Rh(s) -0.34 -2.49 0.01; Rh(s) -2.57 -0.64 0.10; Rh(s) 1.64 -4.11 -0.08; H(l) 2.69 3.60 2.12; H(l) -2.75 3.04 0.99; N(l) 2.04 -5.81 0.82"}, "run_times": ["a search for a fragment's layers with the learned potential PET-MAD (120 atoms): 2,578 s on 16 vCPUs (AMD EPYC).", "anneals by molecular dynamics, and relaxations with a learned potential, and not DFT (88 atoms): 106 s on one shared H100.", "relaxations with a learned potential, and not DFT, 2 runs (88 to 101 atoms): 1 to 2 s each on one shared H100.", "rev-vdW-DF2 relaxation of a slab in our DFT code, 11 runs (88 to 101 atoms): 80 to 494 s each on 16 vCPUs (AMD EPYC, Intel Xeon).", "rev-vdW-DF2 single point on a slab in our DFT code, with a search for lower electronic states, 8 runs (88 to 101 atoms): 30 to 1,755 s each on 16 vCPUs (AMD EPYC, Intel Xeon).", "a search for a fragment's poses with the learned potential PET-MAD (85 atoms): 1,250 s on 16 vCPUs (AMD EPYC).", "a search for a fragment's poses among spectators with the learned potential PET-MAD (101 atoms): 1,185 s on 16 vCPUs (AMD EPYC).", "r²SCAN+rVV10 single point on a slab in our DFT code, with a search for lower electronic states, 4 runs (88 to 101 atoms): 217 to 905 s each on 16 vCPUs (AMD EPYC, Intel Xeon).", "optB88-vdW single point on a slab in our DFT code, with a search for lower electronic states, 4 runs (88 to 101 atoms): 51 to 115 s each on 16 vCPUs (AMD EPYC, Intel Xeon).", "RPBE single point on a slab in our DFT code, with a search for lower electronic states, 4 runs (88 to 101 atoms): 83 to 194 s each on 16 vCPUs (Intel Xeon).", "rev-vdW-DF2 force constants of an adsorbate by finite differences in our DFT code, 3 runs (101 atoms): 1,113 to 1,803 s each on 16 vCPUs (Intel Xeon).", "rev-vdW-DF2 relaxation with a molecule's height held in our DFT code, with the learned potential PET-MAD choosing the steps, 2 runs (101 atoms): 374 to 661 s each on 16 vCPUs (Intel Xeon)."]}